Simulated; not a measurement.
{"formula": "HfTiP2", "space_group": "P-6m2", "property": "orbital make-up of the electronic states", "method": {"name": "r²SCAN, with Löwdin's projections of the states", "program": "our DFT code", "known_error": "In our tests on 61 crystals, our DFT code and VASP agreed within 0.05 eV on a centre and 1 point on a share nine times in ten, but another choice of orbitals often changes a share by 10 to 60% of itself, and typically moves a centre by 0.1 eV, or by 0.3 for an early metal's d and 0.7 for a metal's p."}, "notes": ["Our DFT code projects the states on free atoms' orbitals, made orthogonal by Löwdin's method, and our own script averages over energy, so counts and shares are approximate.", "A shell's centre is the mean energy of the middle 80% of its filled states, over all its element's atoms, and its marks are the means around their 10% and 90% points. Its count includes its share of the bonds, so a formally empty shell has one too.", "Energies are from the Fermi level, and states are counted down to −17 eV. A shell may have gaps between its marks, so its centre is a mean and needn't be a level. Weight in a distant band can pull a mark far out, and the centre too.", "Densities of states are of both spins, and are converged to about 5%, except beside narrow peaks and in dips. Those at the Fermi level are averaged over about 0.1 eV, so beside a steep edge they take in its tail.", "The rest of the states lies in shells that aren't named, such as most elements' outer s, or in no orbital, as between the atoms. Most metals' empty p shells aren't projected on, so their neighbours' counts and shares take in part of that weight.", "These states are calculated without spin–orbit coupling, which would split Hf 5d."], "values": {"filled_shells": {"Hf 5d": {"electrons_per_atom": 3.2, "centre_eV": null, "lower_mark_eV": null, "upper_mark_eV": -0.7}, "Ti 3d": {"electrons_per_atom": 3.0, "centre_eV": -2.72, "lower_mark_eV": -6.8, "upper_mark_eV": -0.4}, "P 3p": {"electrons_per_atom": 3.8, "centre_eV": -4.03, "lower_mark_eV": -5.9, "upper_mark_eV": -2.3}}, "states_at_the_fermi_level_per_eV_per_atom": 0.34, "mean_states_per_eV_per_atom_in_ranges_from_the_fermi_level": {"−1.5 to 0 eV": 0.33, "−0.3 to 0 eV": 0.3, "0 to 0.3 eV": 0.34, "0 to 1.5 eV": 0.69}, "shares_at_the_fermi_level_percent": {"Ti 3d": 57, "Hf 5d": 31, "P 3p": 6, "the rest": 6}, "states_at_the_fermi_level_per_eV_per_atom_of_its_element": {"Hf 5d": 0.43, "Ti 3d": 0.78, "P 3p": 0.041}}, "structure": {"cell": {"a": 3.589, "c": 12.002}, "sites": [["Hf", "2g", 0, 0, 0.361], ["Ti", "2h", "1/3", "2/3", 0.1284], ["P", "1a", 0, 0, 0], ["P", "1d", "1/3", "2/3", 0.5], ["P", "2i", "2/3", "1/3", 0.237]], "relaxed_in": "r²SCAN", "starting_structure": "a calculated one from the Open Quantum Materials Database"}, "ground_state": {"method": "r²SCAN", "program": "our DFT code", "energy_above_hull_meV_per_atom": 8, "magnetic_order": "none"}, "notes_on_the_results": {"notes": ["Part of Hf 5d lies far down, among the s bands, which pull its lower mark down to −9.6 eV, and can pull its centre too, which comes out at −3.77 eV, so neither is given as a value.", "Within 1.5 eV of the Fermi level the density of states, per eV and atom and averaged over about 0.1 eV, is highest (1.16) at the upper end of that range. Within 1.5 eV of the Fermi level it is lowest (0.19) at the lower end of that range."]}, "run_times": {"this_property": ["Our DFT code, r²SCAN single point with density of states (8 atoms, 363 k-points, 2,646-point k-mesh for the density of states): 1.8 min on 4 vCPUs (Intel Xeon)."]}}